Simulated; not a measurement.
{"material": "amorphous B₀.₉Si₀.₁O₁.₁₃N₀.₂₈ on GaAs", "family": "amorphous insulators on silicon, germanium and other cubic channels", "design": {"channel": "GaAs", "host": "B", "guest": "Si", "share": 0.1, "nitrogen": 0.2}, "what": "one cell of amorphous B₀.₉Si₀.₁O₁.₁₃N₀.₂₈", "formula": "B50N16O63Si6", "method": "Quenched from the melt with the learned potential PET-MAD, which also gave the vibrations, and relaxed with its cell in r²SCAN (our DFT code). The gap with vibrations is from one snapshot, so its difference from the gap at rest is noisy. A gap is at Γ. It passes over one filled level for every 20 anions, and up to as many empty ones that are spread over fewer than ten atoms. The optical permittivity is from r²SCAN in VASP.", "check_against_measurements": {"summary": "This method failed its check, against internal photoemission from one group on 12 channels and photoemission from seven groups on silicon. Between channels, a change in the insulator's conduction edge over the channel's valence edge was 0.68 eV off (root mean square), where 0.5 was allowed and predicting no change gives 0.70. A change of insulator was 0.69 eV off for electrons, against 0.64, and 0.87 for holes, against 0.92. Without silica, both were about twice as far off as predicting no change. Against internal photoemission, the conduction edges of insulators other than silica lay 0.5 eV too low on silicon, on average, and 0.5 eV too high on germanium. Barriers for holes were 0.7 eV too high on average, and Al₂O₃'s and HfO₂'s on silicon 0.9 to 2.3 eV too high. Nine of the alloy channels weren't compared, SiGe among them. The channel's gap, which the barrier for electrons subtracts, is unchecked, as are the density, the permittivity and the bonds.", "properties": {}}, "caveats": ["By our own rule, a cell is partly crystallised if its cations' strongest Bragg peak is over half a perfect crystal's. Glassy ones have 0.15 to 0.4 of it, and some lie between.", "The hybrid's gaps of these glasses can miss those of real films by about 2 eV either way. Silica's is 9.9 eV against a measured 8.9 (Afanas'ev and Stesmans, 2000)."], "quench_ps": 14.1, "partly_crystallised": false, "density_g_cm3": 1.646, "optical_permittivity_zz": 2.147, "gap_ev": {"r2scan": 5.337, "hse06": 5.939, "dielectric_dependent_pbe0": 8.669, "dielectric_dependent_pbe0_with_vibrations": 8.409}, "cations": {"B": {"anions_around": 2.9, "median_bond_angstrom": 1.371}, "Si": {"anions_around": 4.0, "median_bond_angstrom": 1.63}}, "largest_force_left_ev_angstrom": 0.041, "structure_from_learned_potential": {"lattice_angstrom": [[12.47, 0.0, 0.0], [0.0, 12.47, 0.0], [0.0, 0.0, 12.47]], "sites_fractional": [["O", 0.7372, 0.4438, 0.4282], ["B", 0.8874, 0.4827, 0.1407], ["O", 0.3034, 0.4348, 0.4985], ["O", 0.318, 0.3085, 0.8049], ["B", 0.2341, 0.3661, 0.7652], ["O", 0.7508, 0.9954, 0.946], ["B", 0.4087, 0.7966, 0.4406], ["B", 0.2963, 0.9581, 0.3585], ["Si", 0.8665, 0.4422, 0.4095], ["O", 0.5979, 0.9366, 0.6037], ["B", 0.988, 0.5709, 0.2814], ["N", 0.6505, 0.7889, 0.2881], ["N", 0.3896, 0.7588, 0.8499], ["N", 0.117, 0.7945, 0.3948], ["Si", 0.1211, 0.9613, 0.7846], ["O", 0.7383, 0.9506, 0.7602], ["B", 0.0982, 0.6811, 0.3964], ["Si", 0.6105, 0.9334, 0.7353], ["B", 0.0384, 0.3963, 0.7871], ["O", 0.6025, 0.0636, 0.2418], ["B", 0.6386, 0.7274, 0.8021], ["O", 0.4804, 0.822, 0.0182], ["B", 0.6425, 0.983, 0.5185], ["O", 0.5431, 0.1344, 0.4087], ["B", 0.0265, 0.0082, 0.5783], ["O", 0.6839, 0.3459, 0.6709], ["O", 0.5163, 0.7814, 0.4206], ["O", 0.7105, 0.4504, 0.826], ["B", 0.566, 0.3169, 0.0515], ["O", 0.0963, 0.6213, 0.4915], ["N", 0.6175, 0.9548, 0.4075], ["O", 0.7056, 0.219, 0.8083], ["B", 0.7973, 0.9795, 0.8466], ["O", 0.4324, 0.7416, 0.6573], ["O", 0.6971, 0.2915, 0.3201], ["B", 0.5914, 0.8454, 0.3751], ["O", 0.8369, 0.1374, 0.2957], ["B", 0.3236, 0.213, 0.859], ["B", 0.62, 0.6948, 0.2339], ["O", 0.312, 0.7442, 0.029], ["B", 0.2024, 0.0661, 0.3181], ["B", 0.2384, 0.3258, 0.1645], ["O", 0.5978, 0.9459, 0.0945], ["B", 0.2569, 0.658, 0.0154], ["B", 0.97, 0.0298, 0.9202], ["B", 0.7092, 0.257, 0.9101], ["O", 0.0816, 0.0093, 0.6731], ["O", 0.9274, 0.4217, 0.5203], ["O", 0.9204, 0.0475, 0.0176], ["O", 0.7863, 0.4919, 0.1746], ["N", 0.5319, 0.0294, 0.7893], ["B", 0.5118, 0.9234, 0.0301], ["O", 0.136, 0.1498, 0.3065], ["O", 0.3378, 0.5794, 0.6207], ["O", 0.0861, 0.4167, 0.023], ["B", 0.7058, 0.5483, 0.8795], ["O", 0.5493, 0.2128, 0.698], ["B", 0.8363, 0.3124, 0.0489], ["B", 0.1841, 0.467, 0.0396], ["B", 0.2924, 0.3348, 0.4541], ["B", 0.8132, 0.023, 0.0327], ["B", 0.8464, 0.0537, 0.2256], ["O", 0.7113, 0.5425, 0.9902], ["B", 0.1894, 0.0789, 0.8875], ["O", 0.2579, 0.4025, 0.0904], ["O", 0.048, 0.8458, 0.2182], ["O", 0.9343, 0.9922, 0.2392], ["O", 0.8288, 0.4697, 0.6775], ["O", 0.4867, 0.2771, 0.2653], ["O", 0.3171, 0.2527, 0.1888], ["O", 0.3066, 0.0692, 0.3634], ["O", 0.0767, 0.9593, 0.4915], ["B", 0.7571, 0.8089, 0.2601], ["B", 0.1628, 0.2568, 0.317], ["N", 0.7679, 0.0319, 0.139], ["N", 0.8543, 0.8165, 0.2337], ["O", 0.235, 0.1731, 0.9163], ["O", 0.8105, 0.2709, 0.143], ["B", 0.3747, 0.6778, 0.5917], ["O", 0.9017, 0.4092, 0.0486], ["O", 0.9667, 0.4205, 0.8696], ["N", 0.6103, 0.6106, 0.1782], ["N", 0.0805, 0.0358, 0.8959], ["N", 0.111, 0.7924, 0.5903], ["O", 0.6178, 0.2701, 0.967], ["O", 0.9058, 0.9918, 0.8366], ["O", 0.6035, 0.4042, 0.1056], ["O", 0.1971, 0.3024, 0.4102], ["O", 0.5707, 0.3481, 0.4435], ["B", 0.6535, 0.014, 0.1573], ["O", 0.8104, 0.2717, 0.9535], ["B", 0.9184, 0.4308, 0.6281], ["N", 0.2032, 0.5713, 0.0096], ["B", 0.1039, 0.7669, 0.7036], ["B", 0.6439, 0.2599, 0.725], ["O", 0.9754, 0.5292, 0.1785], ["O", 0.0772, 0.6277, 0.3019], ["O", 0.3789, 0.2676, 0.4502], ["O", 0.0072, 0.3996, 0.6838], ["B", 0.5014, 0.1397, 0.7646], ["O", 0.0947, 0.6537, 0.6943], ["O", 0.3519, 0.7189, 0.4906], ["O", 0.721, 0.0635, 0.5339], ["O", 0.3653, 0.8879, 0.4006], ["O", 0.1485, 0.3213, 0.2276], ["B", 0.2972, 0.4808, 0.5976], ["B", 0.4629, 0.0504, 0.8828], ["B", 0.1017, 0.6774, 0.584], ["O", 0.8976, 0.3432, 0.3276], ["B", 0.7412, 0.4247, 0.7238], ["O", 0.2407, 0.0089, 0.815], ["B", 0.5869, 0.0534, 0.349], ["B", 0.1054, 0.8536, 0.4948], ["B", 0.4251, 0.2681, 0.177], ["N", 0.1962, 0.9498, 0.2995], ["N", 0.5724, 0.809, 0.7729], ["N", 0.4182, 0.1517, 0.8452], ["B", 0.3963, 0.777, 0.9573], ["B", 0.824, 0.0563, 0.5509], ["O", 0.1057, 0.8313, 0.7901], ["N", 0.9234, 0.0497, 0.5672], ["B", 0.4555, 0.7667, 0.7636], ["N", 0.6921, 0.6447, 0.8273], ["B", 0.9948, 0.4188, 0.9729], ["Si", 0.4929, 0.2548, 0.3925], ["Si", 0.6715, 0.5144, 0.109], ["O", 0.1365, 0.3599, 0.8154], ["B", 0.6682, 0.3636, 0.3989], ["B", 0.9459, 0.883, 0.2271], ["O", 0.9115, 0.552, 0.3579], ["Si", 0.8128, 0.2615, 0.2733], ["B", 0.1207, 0.8634, 0.2988], ["O", 0.2451, 0.4278, 0.6775], ["O", 0.4701, 0.2723, 0.0776], ["O", 0.4577, 0.0072, 0.9807]]}, "structure_after_r2scan": {"lattice_angstrom": [[12.577, -0.273, -0.294], [-0.273, 12.274, -0.662], [-0.294, -0.662, 12.736]], "sites_fractional": [["O", 0.7546, 0.4628, 0.4077], ["B", 0.8902, 0.5102, 0.1231], ["O", 0.3292, 0.4185, 0.5031], ["O", 0.3091, 0.3085, 0.7872], ["B", 0.2274, 0.3647, 0.7482], ["O", 0.7497, 0.0107, 0.945], ["B", 0.3931, 0.7842, 0.4574], ["B", 0.285, 0.9369, 0.3722], ["Si", 0.8842, 0.4762, 0.4125], ["O", 0.5763, 0.9223, 0.6134], ["B", 0.0063, 0.574, 0.278], ["N", 0.6242, 0.7817, 0.2961], ["N", 0.3887, 0.762, 0.8808], ["N", 0.1133, 0.7753, 0.4123], ["Si", 0.1006, 0.9647, 0.7834], ["O", 0.7272, 0.9494, 0.7619], ["B", 0.1204, 0.66, 0.4087], ["Si", 0.5973, 0.9318, 0.7433], ["B", 0.0356, 0.4042, 0.7751], ["O", 0.6501, 0.0193, 0.2648], ["B", 0.623, 0.7293, 0.8085], ["O", 0.4788, 0.8606, 0.0481], ["B", 0.6173, 0.9766, 0.5377], ["O", 0.5647, 0.1343, 0.3959], ["B", 0.9922, 0.9946, 0.583], ["O", 0.6938, 0.3314, 0.6706], ["O", 0.4945, 0.7682, 0.424], ["O", 0.7144, 0.453, 0.826], ["B", 0.5797, 0.3103, 0.0359], ["O", 0.1285, 0.6043, 0.4983], ["N", 0.5962, 0.9473, 0.4261], ["O", 0.7202, 0.2146, 0.8016], ["B", 0.7911, 0.985, 0.8478], ["O", 0.3966, 0.7584, 0.687], ["O", 0.7334, 0.289, 0.304], ["B", 0.5676, 0.8349, 0.3847], ["O", 0.8927, 0.1561, 0.2801], ["B", 0.3183, 0.2224, 0.847], ["B", 0.5985, 0.6805, 0.2377], ["O", 0.3547, 0.7183, 0.0577], ["B", 0.2062, 0.0409, 0.3106], ["B", 0.2482, 0.3163, 0.1509], ["O", 0.5905, 0.0219, 0.0862], ["B", 0.2856, 0.6382, 0.0291], ["B", 0.9673, 0.0428, 0.9228], ["B", 0.7122, 0.2446, 0.9058], ["O", 0.0508, 0.0011, 0.6765], ["O", 0.9273, 0.4941, 0.533], ["O", 0.9245, 0.0671, 0.0194], ["O", 0.7937, 0.5377, 0.1495], ["N", 0.527, 0.0365, 0.7956], ["B", 0.5043, 0.9654, 0.0341], ["O", 0.1534, 0.1259, 0.2812], ["O", 0.3404, 0.5735, 0.6329], ["O", 0.0804, 0.4119, 0.0163], ["B", 0.6886, 0.5541, 0.8751], ["O", 0.5489, 0.2134, 0.708], ["B", 0.8475, 0.324, 0.0507], ["B", 0.1847, 0.4573, 0.0354], ["B", 0.3172, 0.3251, 0.4351], ["B", 0.8173, 0.0418, 0.0319], ["B", 0.8713, 0.0599, 0.2177], ["O", 0.6714, 0.5574, 0.9814], ["B", 0.1829, 0.0938, 0.8814], ["O", 0.2545, 0.3918, 0.0821], ["O", 0.0136, 0.8126, 0.2543], ["O", 0.9413, 0.9816, 0.2316], ["O", 0.8219, 0.4787, 0.6796], ["O", 0.512, 0.2379, 0.2341], ["O", 0.3366, 0.26, 0.1763], ["O", 0.3108, 0.0457, 0.3571], ["O", 0.0326, 0.9328, 0.498], ["B", 0.7277, 0.8135, 0.2706], ["B", 0.1819, 0.2361, 0.2937], ["N", 0.7814, 0.0473, 0.137], ["N", 0.8217, 0.8255, 0.2436], ["O", 0.2348, 0.1918, 0.9092], ["O", 0.864, 0.3055, 0.1503], ["B", 0.3626, 0.678, 0.6116], ["O", 0.8949, 0.4304, 0.0274], ["O", 0.9684, 0.4269, 0.8586], ["N", 0.5909, 0.5914, 0.1771], ["N", 0.075, 0.0506, 0.896], ["N", 0.0772, 0.7763, 0.597], ["O", 0.6146, 0.2545, 0.9465], ["O", 0.8989, 0.9946, 0.8396], ["O", 0.6457, 0.389, 0.0917], ["O", 0.2205, 0.2905, 0.3873], ["O", 0.5946, 0.353, 0.406], ["B", 0.6709, 0.0293, 0.1614], ["O", 0.8048, 0.2579, 0.9693], ["B", 0.914, 0.4611, 0.6308], ["N", 0.213, 0.5611, 0.0104], ["B", 0.0856, 0.7599, 0.707], ["B", 0.6516, 0.2513, 0.7251], ["O", 0.9835, 0.5421, 0.1723], ["O", 0.1088, 0.5988, 0.3105], ["O", 0.4043, 0.2667, 0.4115], ["O", 0.9991, 0.4142, 0.6754], ["B", 0.4978, 0.1442, 0.7688], ["O", 0.1027, 0.6459, 0.6964], ["O", 0.3453, 0.7081, 0.5108], ["O", 0.6936, 0.0643, 0.5682], ["O", 0.3431, 0.8724, 0.4271], ["O", 0.1621, 0.2946, 0.2084], ["B", 0.3029, 0.4697, 0.5974], ["B", 0.4516, 0.0628, 0.8788], ["B", 0.1048, 0.6632, 0.589], ["O", 0.9277, 0.3646, 0.3503], ["B", 0.7445, 0.4232, 0.7253], ["O", 0.2233, 0.0169, 0.8048], ["B", 0.6038, 0.0371, 0.3582], ["B", 0.0767, 0.834, 0.5065], ["B", 0.4419, 0.2634, 0.1571], ["N", 0.1809, 0.9242, 0.3151], ["N", 0.5591, 0.8126, 0.7895], ["N", 0.4099, 0.1599, 0.8376], ["B", 0.4095, 0.7831, 0.987], ["B", 0.7972, 0.0555, 0.571], ["O", 0.0858, 0.8333, 0.793], ["N", 0.897, 0.0478, 0.5711], ["B", 0.439, 0.7746, 0.7911], ["N", 0.6766, 0.6451, 0.8204], ["B", 0.9924, 0.425, 0.9615], ["Si", 0.5166, 0.2466, 0.3622], ["Si", 0.67, 0.5208, 0.0974], ["O", 0.1321, 0.3658, 0.7977], ["B", 0.6937, 0.3699, 0.3729], ["B", 0.9256, 0.8725, 0.2412], ["O", 0.9269, 0.5754, 0.3495], ["Si", 0.8552, 0.2772, 0.2714], ["B", 0.1015, 0.8393, 0.3211], ["O", 0.239, 0.4168, 0.6614], ["O", 0.4788, 0.2864, 0.0627], ["O", 0.4397, 0.0232, 0.9715]]}, "run_times": ["r²SCAN and HSE06 on the channel's crystal in our DFT code (8 atoms): 46 s on 16 vCPUs (Intel Xeon).", "melt, quench and vibrations of the glass with PET-MAD, 6 runs (135 atoms): 2,641 to 3,472 s each on 4 vCPUs (AMD EPYC).", "r²SCAN relaxation of the glass in our DFT code, 6 runs (135 atoms): 165 to 1,477 s each on 16 vCPUs (AMD EPYC, Intel Xeon).", "levels of the glass in our DFT code, once with HSE06 and twice with dielectric-dependent PBE0, 6 runs (135 atoms): 257 to 889 s each on 16 vCPUs (AMD EPYC, Intel Xeon).", "melt and quench of the insulator on the channel with PET-MAD, 10 runs (270 atoms): 627 to 1,609 s each on 16 vCPUs (AMD EPYC, Intel Xeon).", "r²SCAN relaxation of the stack in our DFT code, 10 runs (270 atoms): 295 to 1,028 s each on 16 vCPUs (AMD EPYC, Intel Xeon)."]}